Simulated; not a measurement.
{"series": "K in the voids of amorphous W–N", "what_changes": "the share of N", "about": "These values are gathered from the members' own records, and the series may have further members that aren't given here. A pair of members is compared in the methods that have both. The methods disagree on it if two put it in opposite orders, each by more than any stated margin, and it's otherwise too close to tell if one is within that margin. Signs are counted likewise. A percentage is null where the mean size is within the margin. Agreement between methods doesn't show that they're right.", "quantities": [{"quantity": "the mean solution energy of an extra atom that was put into a void, against its element, in eV", "methods_and_checks": ["Plane-wave PAW DFT, on paths that a learned potential proposed, in cells of 100 to 120 atoms that learned potentials quenched. The other methods are single points on them, and PBEsol's and RPBE's are scaled to their own volumes. This missed its check. It rests on three loose measurements of Cu's activation energy, with a mark of 25% on average. The last probably includes the energy of solution, and our mean top over the element is 58% under it. We found no value that we could use for amorphous Ta–N, Ta–Si–N, Ti–Si–N, W–N or a carbide. In 32 scored cases in metallic glasses the same barrier was on average 53% off, and too low in all. So these single hops' barriers and rates shouldn't be taken for those of long-range diffusion. No solution energy was checked. Sites differ, so in nitrides and carbides a case's mean solution energy has a standard error of about 0.24 eV (34% of its typical size), and its mean barrier one of 0.23 eV (18%). In other hosts those are 0.16 eV (26%) and 0.18 eV (16%)."], "members": [{"member": "amorphous W₄N", "note": "In 3 of 6 places it took a host atom's site.", "r²SCAN": 4.26, "PBEsol": 4.29, "RPBE": 4.47}, {"member": "amorphous W₂N", "note": "In 1 of 6 places it took a host atom's site. Its record has doubts on 1 of 6 places.", "r²SCAN": 1.42, "PBEsol": 1.49, "RPBE": 1.82}, {"member": "amorphous WN", "note": "Its record has doubts on 4 of 6 places.", "PBEsol": 1.04, "RPBE": 1.57}]}, {"quantity": "the mean barrier of the lowest single hop that was found from where it came to rest, in eV", "methods_and_checks": ["Plane-wave PAW DFT, on paths that a learned potential proposed, in cells of 100 to 120 atoms that learned potentials quenched. The other methods are single points on them, and PBEsol's and RPBE's are scaled to their own volumes. This missed its check. It rests on three loose measurements of Cu's activation energy, with a mark of 25% on average. The last probably includes the energy of solution, and our mean top over the element is 58% under it. We found no value that we could use for amorphous Ta–N, Ta–Si–N, Ti–Si–N, W–N or a carbide. In 32 scored cases in metallic glasses the same barrier was on average 53% off, and too low in all. So these single hops' barriers and rates shouldn't be taken for those of long-range diffusion. No solution energy was checked. Sites differ, so in nitrides and carbides a case's mean solution energy has a standard error of about 0.24 eV (34% of its typical size), and its mean barrier one of 0.23 eV (18%). In other hosts those are 0.16 eV (26%) and 0.18 eV (16%)."], "members": [{"member": "amorphous W₄N", "note": "In 3 of 6 places it took a host atom's site.", "r²SCAN": 3.41, "PBEsol": 3.34, "RPBE": 3.18}, {"member": "amorphous W₂N", "note": "4 of 6 places gave a value. In 1 of 6 places it took a host atom's site. Its record has doubts on 1 of 6 places.", "r²SCAN": 3.77, "PBEsol": 3.65, "RPBE": 3.42}, {"member": "amorphous WN", "note": "Its record has doubts on 4 of 6 places.", "r²SCAN": 3.36, "PBEsol": 3.27, "RPBE": 3.02}], "agreement": {"margin": 0.05, "all methods": {"on_each_member's_sign": {"agree": 3, "disagree": 0}, "on_each_pair's_order": {"agree": 2, "disagree": 0, "too_close_to_tell": 1}}, "PBEsol against r²SCAN": {"on_each_member's_sign": {"agree": 3, "disagree": 0}, "on_each_pair's_order": {"agree": 2, "disagree": 0, "too_close_to_tell": 1}, "mean_difference": -0.0933, "mean_absolute_difference_as_percent_of_the_mean_size": 2.7, "mean_absolute_difference_in_changes_between_members_as_percent_of_their_mean_size": 12.2}, "RPBE against r²SCAN": {"on_each_member's_sign": {"agree": 3, "disagree": 0}, "on_each_pair's_order": {"agree": 2, "disagree": 0, "too_close_to_tell": 1}, "mean_difference": -0.307, "mean_absolute_difference_as_percent_of_the_mean_size": 8.7, "mean_absolute_difference_in_changes_between_members_as_percent_of_their_mean_size": 29.3}}}, {"quantity": "the mean energy at that hop's top, against the guest's element, in eV", "methods_and_checks": ["Plane-wave PAW DFT, on paths that a learned potential proposed, in cells of 100 to 120 atoms that learned potentials quenched. The other methods are single points on them, and PBEsol's and RPBE's are scaled to their own volumes. This missed its check. It rests on three loose measurements of Cu's activation energy, with a mark of 25% on average. The last probably includes the energy of solution, and our mean top over the element is 58% under it. We found no value that we could use for amorphous Ta–N, Ta–Si–N, Ti–Si–N, W–N or a carbide. In 32 scored cases in metallic glasses the same barrier was on average 53% off, and too low in all. So these single hops' barriers and rates shouldn't be taken for those of long-range diffusion. No solution energy was checked. Sites differ, so in nitrides and carbides a case's mean solution energy has a standard error of about 0.24 eV (34% of its typical size), and its mean barrier one of 0.23 eV (18%). In other hosts those are 0.16 eV (26%) and 0.18 eV (16%)."], "members": [{"member": "amorphous W₄N", "note": "In 3 of 6 places it took a host atom's site.", "r²SCAN": 7.67, "PBEsol": 7.63, "RPBE": 7.65}, {"member": "amorphous W₂N", "note": "4 of 6 places gave a value. In 1 of 6 places it took a host atom's site. Its record has doubts on 1 of 6 places.", "r²SCAN": 5.35, "PBEsol": 5.32, "RPBE": 5.36}, {"member": "amorphous WN", "note": "Its record has doubts on 4 of 6 places.", "r²SCAN": 4.49, "PBEsol": 4.32, "RPBE": 4.59}], "agreement": {"margin": 0.05, "all methods": {"on_each_member's_sign": {"agree": 3, "disagree": 0}, "on_each_pair's_order": {"agree": 3, "disagree": 0}}, "PBEsol against r²SCAN": {"on_each_member's_sign": {"agree": 3, "disagree": 0}, "on_each_pair's_order": {"agree": 3, "disagree": 0}, "mean_difference": -0.08, "mean_absolute_difference_as_percent_of_the_mean_size": 1.4, "mean_absolute_difference_in_changes_between_members_as_percent_of_their_mean_size": 4.4}, "RPBE against r²SCAN": {"on_each_member's_sign": {"agree": 3, "disagree": 0}, "on_each_pair's_order": {"agree": 3, "disagree": 0}, "mean_difference": 0.03, "mean_absolute_difference_as_percent_of_the_mean_size": 0.7, "mean_absolute_difference_in_changes_between_members_as_percent_of_their_mean_size": 3.8}}}]}